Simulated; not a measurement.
{"formula": "Ba2AuBi5", "space_group": "I4mm", "property": "Bader charges", "method": {"name": "r²SCAN+rVV10, with Bader's analysis of the density", "program": "our DFT code", "known_error": "In our tests on over 100 crystals, our DFT code's and VASP's mean charges of an element differed by 0.01 e in the median, and by about 0.3 e at most, in perchlorates, where our DFT code's match a calculation with all the electrons."}, "notes": ["A Bader charge is not an oxidation state: in a salt it's usually smaller, and in an alloy it also counts how the atoms share the space.", "Our own script averages the atoms' charges, and gives any maximum of the density on a bond between two like atoms of a non-metal or metalloid to those atoms.", "Electrons between the atoms, as in an electride, count as an atom's unless the density has a maximum there.", "The values leave out spin–orbit coupling."], "structure": {"cell": {"a": 7.182, "c": 10.538}, "sites": [["Ba", "4b", 0, 0.5, 0], ["Au", "2a", 0, 0, 0.1566], ["Bi", "2a", 0, 0, 0.4793], ["Bi", "8c", 0.2335, 0.2335, 0.7479]], "relaxed_in": "r²SCAN+rVV10", "starting_structure": "a calculated one from the Alexandria database"}, "values": {"mean_charges_e": {"Ba": 1.24, "Au": -0.73, "Bi": -0.35}, "mean_basin_volumes_Å3": {"Ba": 28.2, "Au": 32.0, "Bi": 36.7}}, "ground_state": {"method": "r²SCAN+rVV10", "program": "our DFT code", "energy_above_hull_meV_per_atom": 122, "magnetic_order": "none"}, "run_times": {"this_property": ["Our DFT code, r²SCAN+rVV10 single point with Bader charges (8 atoms, 7×7×7 k-mesh): 36 s on 4 vCPUs (Intel Xeon)."]}}